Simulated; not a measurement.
{"step": "CH2N* → CH2* + N*", "face": "NiSi(010)", "about": "Part of a network of reactions for the thermal atomic layer deposition of NiSi on itself. The slab was cut from the crystal at rev-vdW-DF2's lattice (a = 5.156, b = 3.364, c = 5.600 Å), and is 6.7 Å thick, with its lowest 40% of atoms held and Ni and Si outermost. In rev-vdW-DF2 its surface energy is 16% above that of the lowest face that was tried, (111), at chemical potentials midway between those of the film's equilibria with its two neighbouring solids. In rev-vdW-DF2's tests of this slab with Cl, CO and an adatom, a finer k-mesh than the energies' moved an energy of adsorption by up to 0.01 eV (0.9%), a wider cell (where the site was the same) by 0.05 eV (3.9%), and more held layers by 0.03 eV (2.3%), where the percentages are of those energies' mean size. Large adsorbates in the wide cell also shift the top atoms sideways, by up to 0.5 Å, which those tests don't cover. ", "method": "Plane-wave PAW DFT in our DFT code. rev-vdW-DF2 made the structures and vibrations, from starts that learned potentials proposed, and r²SCAN+rVV10, optB88-vdW and RPBE are single points on those structures. optB88-vdW is close kin to rev-vdW-DF2, so their agreement shows little, and RPBE has no dispersion, so it binds large fragments too weakly. A star marks what is adsorbed. Each fragment is alone in its cell on a clean face, where a film that grows is crowded and rough. Energies are electronic, with no zero-point energy unless they say so. The slab is Ni40Si40, with its lowest 32 atoms held, in a cell of 1.16 nm² by 22.5 Å, with a dipole correction. Its k-mesh is 2×2 shifted for structures and 3×3 shifted for energies, which are extrapolated from a Gaussian smearing of 0.2 eV. Each energy had a search for lower electronic states. rev-vdW-DF2's also tested for a magnet, and the other methods have spin only where it found one. Wavenumbers are with the slab held still, so by the reduced mass the stretch of a bond to one of its atoms is too low, by up to about half where that atom is much the lighter. Reactants and products are each at their lowest found, and apart, from runs that aren't among those timed here. Atoms count as bonded within 1.22 times the sum of their covalent radii plus 0.1 Å, and hollows of different stacking aren't told apart.", "search": "The learned potential PET-MAD began 18 scans and 40 guesses with the bonds half made, and refined the lowest, which it also tried at 24 other places. Another learned potential climbed from 32 copies of the lowest tops. DFT tried 2 of the lowest paths, and a lower one may exist. Moves between sites and conformers are taken to be faster than the step. One calculator jumped between all these structures, which is the likely cause of any warning on its trajectory's energy.", "known_errors": ["Against 15 barriers of small molecules on Ru, Rh, Ir and NiAl, derived from measurements (three are those of functionals that match molecular beams, one of them RPBE), the mean absolute error was 0.41 eV (46% of the mean size) in rev-vdW-DF2, 0.50 (55%) in r²SCAN+rVV10, 0.35 (39%) in optB88-vdW and 0.16 (18%) in RPBE. On average rev-vdW-DF2 put the 7 from the gas 0.56 eV (77%) too low, the 5 splittings on the surface 0.29 eV (31%) too low and the 3 recombinations 0.28 eV (22%) too high. In rev-vdW-DF2, 29 differences between them of over 0.2 eV (0.87 on average) were 58% off, and 86% had the right sign. So rev-vdW-DF2 missed our pass mark (0.2 eV and 25%, with differences under 50% off and 85% right in sign). RPBE met it. Trends between faces are barely tested. No measured case had a halogen, a precursor or a large ligand, or was on Mo or a silicide.", "A random 162 steps were searched again on PET-MAD alone, about three times as hard and from another seed. In rev-vdW-DF2 its top was over 0.1 eV lower (about 14% of a typical barrier) in 24, and that much higher in 11. Only 10 of the lower ones were converged saddles that lead to the products, and those were at most 0.5 eV lower.", "As a test of the program alone, VASP made r²SCAN+rVV10 single points on the same structures for 1099 steps of smaller fragments without spin. Its barriers differed from our DFT code's by a mean 0.004 eV (0.6% of their mean size), and by at most 0.03."], "outcome": "The top is a saddle that was converged on DFT's forces, with a negative curvature along its mode. DFT relaxations from its two sides gave the structures before and after it. Those could stop at 0.05 eV/Å, so either may be a shelf and no true minimum.", "top_above_the_reactants_eV": {"rev-vdW-DF2": 1.33, "r²SCAN+rVV10": 1.36, "optB88-vdW": 1.28, "RPBE": 1.35, "range": "0.08 eV, 6% of their mean size (0.08 eV without RPBE)"}, "reaction_energy_eV": {"rev-vdW-DF2": -0.88, "r²SCAN+rVV10": -1.03, "optB88-vdW": -0.92, "RPBE": -0.85, "range": "0.18 eV, 20% of their mean size (0.15 eV without RPBE)", "signs": "agree"}, "rates": {"about": "By transition-state theory, at kT/h over the highest in free energy of the top and the two sides, with no tunnelling, diffusion or count of equivalent paths. Where two fragments meet, a constant is per site, and is to be multiplied by both coverages. The adsorbate's atoms vibrate harmonically on a rigid slab, with imaginary modes and those under 50 cm⁻¹ raised to that, which understates the entropy of what is loosely bound.", "°C": [200, 300, 400], "forward": {"rev-vdW-DF2_zero_point_change_to_the_top_eV": -0.12, "rev-vdW-DF2_prefactor_over_the_top_at_300_°C_per_s": "2.2e+13", "log10_rate_constant_per_s": {"rev-vdW-DF2": [0.3, 2.7, 4.4], "r²SCAN+rVV10": [0.0, 2.4, 4.1], "optB88-vdW": [0.9, 3.1, 4.7], "RPBE": [0.1, 2.5, 4.2], "range": [0.9, 0.7, 0.6], "range_without_RPBE": [0.9, 0.7, 0.6]}}, "backward": {"rev-vdW-DF2_zero_point_change_to_the_top_eV": -0.05, "rev-vdW-DF2_prefactor_over_the_top_at_300_°C_per_s": "1.7e+13", "log10_rate_constant_per_s": {"rev-vdW-DF2": [-9.8, -5.7, -2.8], "r²SCAN+rVV10": [-11.8, -7.4, -4.3], "optB88-vdW": [-9.7, -5.6, -2.8], "RPBE": [-9.7, -5.6, -2.8], "range": [2.1, 1.8, 1.5], "range_without_RPBE": [2.1, 1.8, 1.5]}}}, "in_rev-vdW-DF2": {"apart": {"CH2N*": "C to 1 Si; N to 1 Ni and 1 Si", "CH2*": "C to 2 Si", "N*": "N to 2 Ni and 2 Si"}, "along_the_path": {"before": {"eV_against_the_top_on_the_structures_mesh": -1.28, "parting_C1–N4_Å": 1.46, "bonded": "C to 1 Si; N to 1 Ni and 2 Si"}, "top": {"eV_against_the_top_on_the_structures_mesh": 0.0, "parting_C1–N4_Å": 2.27, "bonded": "C to 1 Si; N to 1 Ni and 2 Si"}, "after": {"eV_against_the_top_on_the_structures_mesh": -2.17, "parting_C1–N4_Å": 3.19, "bonded": "C to 2 Si; N to 2 Ni and 2 Si"}}, "at_the_top": {"bonds_to_the_slab_Å": {"C1–Si(s)": [1.83], "N4–Si(s)": [1.78, 1.82], "N4–Ni(s)": [1.98]}, "own_bonds_Å": {"C1–H2": 1.1, "C1–H3": 1.09}, "bader_charge_e": -2.27, "bader_charges_e": {"C1": -0.7, "H2": 0.07, "H3": 0.06, "N4": -1.7}, "work_function_eV": {"clean": 5.01, "with_it": 4.79}, "d_band_centre_of_the_bonded_atoms_when_clean_eV": -1.77, "largest_move_of_a_slab_atom_Å": 0.28, "wavenumbers_cm-1": "334i 125 239 391 427 613 651 677 770 1327 2999 3103", "structure_Å": "C1 0.00 0.00 1.87; H2 0.58 0.11 2.80; H3 -1.08 0.10 1.99; N4 0.41 1.82 0.59; Si(s) 0.76 0.08 0.21; Si(s) -1.02 2.72 0.04; Ni(s) 2.29 1.97 -0.03"}}, "run_times": ["a search for a fragment's poses with the learned potential PET-MAD (84 atoms): 181 s on 16 vCPUs (AMD EPYC).", "a search for a step's saddles with the learned potential PET-MAD (84 atoms): 891 s on 16 vCPUs (AMD EPYC).", "rev-vdW-DF2 search for a saddle and its ends in our DFT code, with the learned potential PET-MAD choosing the steps (84 atoms): 505 s on 16 vCPUs (AMD EPYC).", "rev-vdW-DF2 relaxation of a slab in our DFT code (80 atoms): 40 s on 16 vCPUs (Intel Xeon).", "rev-vdW-DF2 single point on a slab in our DFT code, with a search for lower electronic states, 3 runs (80 to 84 atoms): 25 to 1,573 s each on 16 vCPUs (AMD EPYC, Intel Xeon).", "r²SCAN+rVV10 single point on a slab in our DFT code, with a search for lower electronic states, 2 runs (80 to 84 atoms): 243 to 488 s each on 16 vCPUs (Intel Xeon).", "optB88-vdW single point on a slab in our DFT code, with a search for lower electronic states, 2 runs (80 to 84 atoms): 48 to 63 s each on 16 vCPUs (AMD EPYC, Intel Xeon).", "RPBE single point on a slab in our DFT code, with a search for lower electronic states, 2 runs (80 to 84 atoms): 28 to 37 s each on 16 vCPUs (AMD EPYC).", "searches for saddles and their ends with a learned potential, and not DFT (84 atoms): 15 s on one shared H100.", "rev-vdW-DF2 force constants of an adsorbate by finite differences in our DFT code (84 atoms): 401 s on 16 vCPUs (AMD EPYC)."]}